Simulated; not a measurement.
{"property": "cleavage", "host": "VAl3", "host_structure": "D0₂₂", "plane": "(1 0 0)", "series": ["The cleavage of D0₂₂ VAl3", "The cleavage of D0₂₂ crystals on (1 0 0)"], "definition": "The work of separation is the energy to part the crystal at a cut, per unit area, and so is the sum of the two new faces' energies. The rigid one moves the two sides apart with no atom relaxed, and the traction is its slope with the opening. The cut is the one with the lowest relaxed work that was found in the plane's own cell, and the lowest work also counts any wider cell that was searched. Griffith's toughness is the stress intensity at which a sharp mode-I crack on this plane releases the lowest work, by anisotropic elasticity in plane strain. It is given as a range over the directions of the crack's front. It leaves out lattice trapping and plastic flow, so a ductile metal's real toughness is far higher. The z axis is the plane's normal, so a slab's upper face is (1 0 0).", "method": "r²SCAN in VASP 6.6.1 (a patched build), on 36 atoms that are 16.8 Å thick, in a cell of 3.74 × 8.23 Å, with about 12.5 Å of vacuum once they're apart. The learned potential PET-MAD ranked 6 cuts of the plane's own cell, and searched the lowest for other forms, in 154 relaxations from shakes and bursts of heat. No wider cell was searched. r²SCAN then relaxed the starts that are listed, and every value and structure here is DFT's. No atom was added or removed, and a reconstruction of a longer period would be missed. Proposed forms in which a layer peels off were left out, since in a metastable crystal they begin another phase. So were clean faces on which the search's heat or hard shakes had put an atom on another element's site, or sunk one metal below another, which takes diffusion. The slab's middle, with 12 of its atoms, was held as in the crystal. The rest was relaxed on 32 k-points, and the energy is on 72 k-points, with Methfessel–Paxton smearing of 0.2 eV and, where its faces differ, a dipole correction. A relaxation had that only if the slab has a gap and its two vacuum levels differ by over 1 eV. The closed cell has the same points in the plane, and its cut was opened by lengthening its third vector, with fewer points along that as it opens, which can move the curve's tail by up to 3% of the work. All values are from plane waves to 600 eV and the PAW datasets V_sv_GW and Al. Stresses were corrected for the basis's Pulay stress. Moments, parallel on each face, were tried on any d elements among the atoms that lose bonds. A magnetic state is given if it's over 4 meV lower, so where moments are just setting in, a traction can be too high by a few per cent of the peak. PBEsol, RPBE and r²SCAN+rVV10 repeated the key energies, and the traction at r²SCAN's peak, as single points on its structures, strained to their own lattices, but for r²SCAN+rVV10, which is on r²SCAN's. The other functionals had the starting moments of r²SCAN's magnetic states, and tried no others. Bader's charges are from critic2. Neighbours are listed out to 3.23 Å, or to 1.22 times the nearest one's distance if that is more, and gaps are those on the k-mesh. There is no spin–orbit coupling, zero-point motion or temperature.", "known_errors": "The main method missed its check against published measurements, most of them taken from abstracts or at second hand: Griffith's toughness was off by 64% (1.3 MPa√m) at the median of 12 measured planes of metallic crystals, and too low in 9, as plastic flow adds to the real one, and the order was right in 60% of the pairs whose measurements differ by over 30%. The plane of lowest toughness was one that is seen to cleave most readily in 36 of 47 crystals. In a sample of planes, a finer k-mesh or a thicker slab moved the work by under 1%, but by 3% where a face reconstructs deeply. Single points in a second code, our DFT code, on the same structures gave most works within 2%, and all within about 4%. With dispersion a slab still attracts its images: twice the vacuum raised such functionals' works by up to 0.013 J/m², which is 3% of a layered crystal's. A harder search of the wider cells was then added wherever a wider form competes, except in metallic elements, but such a plane may have a still lower one. The traction is that of the cut of the lowest rigid work, and on the learned potential another cut's peak is over 10% lower in 4% of planes.", "doubts": ["Some of these results are doubtful; see the notes after them."], "rigid_work_of_separation_J_per_m2": {"r2SCAN": 4.12, "PBEsol": 4.32, "RPBE": 3.62, "r2SCAN+rVV10": 4.48}, "relaxed_work_of_separation_J_per_m2": {"r2SCAN": 4.04, "PBEsol": 4.19, "RPBE": 3.52, "r2SCAN+rVV10": 4.41}, "agreement_on_the_lowest_work": "The methods span 0.89 J/m², or 22% of their mean size.", "peak_traction_GPa": {"r2SCAN": 29.0, "PBEsol": 27.7, "RPBE": 25.2, "r2SCAN+rVV10": 29.6}, "agreement_on_the_traction": "The methods span 4.4 GPa, or 16% of their mean size.", "opening_at_the_peak_r2SCAN_ang": 0.49, "Griffith_toughness_r2SCAN_MPa_sqrt_m": [1.01, 1.02], "stiffness_along_the_normal_r2SCAN_GPa": 247, "cut": {"bonds_broken_in_the_cell": "4 V–Al of 2.65 Å, 4 Al–Al of 2.65 Å, 4 V–Al of 2.78 Å, 4 Al–Al of 2.78 Å", "outermost_atoms": "1 V + 3 Al on both faces", "gap_between_its_atomic_planes_ang": 1.87, "bonds_broken_per_nm2": 51.9, "rigid_work_per_broken_bond_r2SCAN_eV": 0.49}, "perfect_crystal_r2SCAN": {"space_group": "I4/mmm (139)", "conventional_cell_to_which_the_indices_refer": {"a_ang": 3.742, "c_ang": 8.234}, "atoms": [{"element": "V", "neighbours_ang": "4 Al at 2.646, 8 Al at 2.782", "bader_charge_e": -0.06}, {"element": "Al", "neighbours_ang": "4 V at 2.646, 8 Al at 2.782", "bader_charge_e": 0.14}, {"element": "Al", "neighbours_ang": "4 Al at 2.646, 4 Al at 2.782, 4 V at 2.782", "bader_charge_e": -0.04}]}, "rigid_opening_r2SCAN": {"columns": ["opening_ang", "energy_J_per_m2", "traction_GPa", "largest_moment_muB"], "rows": ["0 | 0.0 | 0.0 | –", "0.15 | 0.112 | 14.2 | –", "0.3 | 0.401 | 23.6 | –", "0.45 | 0.8 | 29.0 | –", "0.49 | 0.915 | 29.0 | 0.42", "0.6 | 1.23 | 28.0 | 0.9", "0.8 | 1.739 | 23.6 | 1.66", "1.05 | 2.308 | 21.9 | 1.8", "1.4 | 2.995 | 16.8 | 1.87", "1.9 | 3.58 | 7.45 | 1.81", "2.6 | 3.896 | 2.59 | 1.74", "3.6 | 4.052 | 0.85 | 1.72", "apart | 4.116 | – | 1.7"]}, "starts_on_the_coarser_mesh_r2SCAN": [{"start": "the rigid cut", "work_J_per_m2": 4.21}, {"start": "the rigid cut", "cut": {"bonds_broken_in_the_cell": "4 V–Al of 2.65 Å, 4 Al–Al of 2.65 Å, 4 V–Al of 2.78 Å, 8 Al–Al of 2.78 Å", "outermost_atoms": "1 Al on the upper face and 1 V + 2 Al on the lower", "shape": "it shares one atomic plane's atoms between the sides"}, "work_J_per_m2": 5.0}, {"start": "the rigid cut", "cut": {"bonds_broken_in_the_cell": "4 V–Al of 2.65 Å, 4 Al–Al of 2.65 Å, 6 V–Al of 2.78 Å, 6 Al–Al of 2.78 Å", "outermost_atoms": "2 Al on the upper face and 1 V + 1 Al on the lower", "shape": "it shares one atomic plane's atoms between the sides"}, "work_J_per_m2": 5.25}, {"start": "a trial of moments", "work_J_per_m2": 4.04, "ended": "as the one given"}, {"start": "a shake of the best", "work_J_per_m2": 4.04}], "relaxed_slab_r2SCAN": {"work_function_eV": 4.55, "moment_muB_per_cell": 2.5, "outermost_atoms_of_either_face": [{"element": "Al", "depth_ang": 0.0, "moved_outwards_ang": 0.08, "moved_sideways_ang": 0.04, "neighbours_ang": "2 Al at 2.686, 2 V at 2.760, 2 Al at 2.810, 1 Al at 2.822, 1 V at 2.874", "bader_charge_e": -0.06, "moment_muB": -0.04}, {"element": "Al", "depth_ang": 0.11, "moved_outwards_ang": -0.02, "moved_sideways_ang": 0.0, "neighbours_ang": "2 V at 2.639, 2 Al at 2.729, 4 Al at 2.810", "bader_charge_e": 0.02, "moment_muB": -0.04}, {"element": "V", "depth_ang": 0.15, "moved_outwards_ang": -0.07, "moved_sideways_ang": 0.0, "neighbours_ang": "2 Al at 2.610, 2 Al at 2.738, 4 Al at 2.760", "bader_charge_e": 0.12, "moment_muB": 1.61}, {"element": "Al", "depth_ang": 1.93, "moved_outwards_ang": 0.03, "moved_sideways_ang": 0.02, "neighbours_ang": "2 Al at 2.660, 2 Al at 2.686, 1 Al at 2.729, 1 V at 2.738, 2 V at 2.764, 1 Al at 2.780, 2 Al at 2.800, 1 V at 2.828", "bader_charge_e": -0.01, "moment_muB": -0.02}, {"element": "V", "depth_ang": 1.97, "moved_outwards_ang": -0.01, "moved_sideways_ang": 0.0, "neighbours_ang": "4 Al at 2.636, 6 Al at 2.766, 2 Al at 2.874", "bader_charge_e": -0.07, "moment_muB": -0.17}], "structure": {"cell_ang": [[3.742, 0.0, 0.0], [0.0, 8.234, 0.0], [0.0, 0.0, 27.5]], "atoms_ang": ["V 3.742 8.234 6.316", "Al 3.742 4.117 6.274", "Al 1.871 6.211 6.167", "Al 1.871 2.023 6.167", "V 5.613 12.351 8.135", "Al 5.613 8.234 8.135", "Al 3.742 10.317 8.093", "Al 3.742 6.151 8.093", "V 7.484 16.469 10.006", "Al 7.484 12.351 9.989", "Al 5.613 14.414 9.984", "Al 5.613 10.288 9.984", "V 9.355 20.586 11.863", "Al 9.355 16.469 11.863", "Al 7.484 18.527 11.863", "Al 7.484 14.410 11.863", "V 11.226 24.703 13.734", "Al 11.226 20.586 13.734", "Al 9.355 22.644 13.734", "Al 9.355 18.527 13.734", "V 13.097 28.820 15.605", "Al 13.097 24.703 15.605", "Al 11.226 26.761 15.605", "Al 11.226 22.644 15.605", "V 14.968 32.937 17.462", "Al 14.968 28.820 17.479", "Al 13.097 30.883 17.484", "Al 13.097 26.757 17.484", "V 16.839 37.054 19.333", "Al 16.839 32.937 19.333", "Al 14.968 35.020 19.375", "Al 14.968 30.854 19.375", "V 18.710 41.171 21.152", "Al 18.710 37.054 21.194", "Al 16.839 39.148 21.301", "Al 16.839 34.960 21.301"]}}, "notes_on_the_results": {"doubts": ["From either of two starts, a single point for PBEsol's value kept under half the moments of the state that it repeats, so it may be another magnetic state's.", "From either of two starts, a single point for RPBE's value kept under half the moments of the state that it repeats, so it may be another magnetic state's.", "r²SCAN gave the host's atoms at the faces moments of up to 1.7 μB, though the crystal isn't a magnet. It tends to overstate metals' magnetism."]}, "run_times": ["r²SCAN relaxation of the crystal, in VASP (4 atoms): 1,114 s on 16 vCPUs (AMD EPYC).", "a search of cuts and their faces on the learned potential PET-MAD (36 atoms): 425 s on 16 vCPUs (AMD EPYC).", "r²SCAN relaxation of a slab, in VASP, 4 runs (36 atoms): 1,511 to 2,878 s each on 32 vCPUs (AMD EPYC, Intel Xeon).", "r²SCAN relaxation of a slab, from a shake, in VASP (36 atoms): 4,096 s on 32 vCPUs (Intel Xeon).", "r²SCAN single point of a slab, in VASP, 5 runs (36 atoms): 507 to 2,966 s each on 32 vCPUs (AMD EPYC, Intel Xeon).", "r²SCAN single point of the closed cell, in VASP (36 atoms): 1,299 s on 32 vCPUs (Intel Xeon).", "r²SCAN single point of a partly opened cut, in VASP, 11 runs (36 atoms): 1,042 to 5,060 s each on 32 vCPUs (AMD EPYC, Intel Xeon).", "PBEsol relaxation of the crystal, in VASP (4 atoms): 89 s on 16 vCPUs (AMD EPYC).", "PBEsol single point of the closed cell, in VASP (36 atoms): 649 s on 32 vCPUs (AMD EPYC).", "PBEsol single point of a slab, in VASP, 4 runs (36 atoms): 1,181 to 1,567 s each on 32 vCPUs (AMD EPYC).", "PBEsol single point of a partly opened cut, in VASP, 2 runs (36 atoms): 1,671 to 1,790 s each on 32 vCPUs (AMD EPYC, Intel Xeon).", "RPBE relaxation of the crystal, in VASP (4 atoms): 99 s on 16 vCPUs (AMD EPYC).", "RPBE single point of the closed cell, in VASP (36 atoms): 709 s on 32 vCPUs (AMD EPYC).", "RPBE single point of a slab, in VASP, 2 runs (36 atoms): 1,130 to 1,593 s each on 32 vCPUs (AMD EPYC).", "RPBE single point of a partly opened cut, in VASP, 2 runs (36 atoms): 2,414 to 2,548 s each on 32 vCPUs (AMD EPYC).", "r²SCAN+rVV10 single point of the closed cell, in VASP (36 atoms): 2,320 s on 32 vCPUs (Intel Xeon).", "r²SCAN+rVV10 single point of a slab, in VASP, 2 runs (36 atoms): 1,830 to 3,367 s each on 32 vCPUs (AMD EPYC, Intel Xeon).", "r²SCAN+rVV10 single point of a partly opened cut, in VASP (36 atoms): 3,477 s on 32 vCPUs (AMD EPYC).", "r²SCAN phonons and stiffness of the unstrained crystal, in VASP (32 atoms): 4,543 s on 32 vCPUs (AMD EPYC)."]}